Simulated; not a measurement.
{"formula": "V3SnN", "space_group": "Cmcm", "property": "orbital make-up of the electronic states", "method": {"name": "r²SCAN, with Löwdin's projections of the states", "program": "our DFT code", "known_error": "In our tests on 61 crystals, our DFT code and VASP agreed within 0.05 eV on a centre and 1 point on a share nine times in ten, but another choice of orbitals often changes a share by 10 to 60% of itself, and typically moves a centre by 0.1 eV, or by 0.3 for an early metal's d and 0.7 for a metal's p."}, "notes": ["Our DFT code projects the states on free atoms' orbitals, made orthogonal by Löwdin's method, and our own script averages over energy, so counts and shares are approximate.", "A shell's centre is the mean energy of the middle 80% of its filled states, over all its element's atoms, and its marks are the means around their 10% and 90% points. Its count includes its share of the bonds, so a formally empty shell has one too.", "What a shell has below the lowest energy that is counted, as in the 2s bands of N, O and F, is left out, so its count can be short.", "Energies are from the Fermi level, and states are counted down to −12 eV, or −17 for Sn 5s. A shell may have gaps between its marks, so its centre is a mean and needn't be a level. Weight in a distant band can pull a mark far out, and the centre too.", "Densities of states are of both spins, and are converged to about 5%, except beside narrow peaks and in dips. Those at the Fermi level are averaged over about 0.1 eV, so beside a steep edge they take in its tail.", "The rest of the states lies in shells that aren't named, such as most elements' outer s, or in no orbital, as between the atoms. Most metals' empty p shells aren't projected on, so their neighbours' counts and shares take in part of that weight.", "These states are calculated without spin–orbit coupling, which would split Sn 5p.", "The remaining notes are on the crystal's structure and ground state.", "r²SCAN can give a metal moments that are too large, or that the real one lacks, and can choose the wrong order."], "structure": {"cell": {"a": 3.087, "b": 11.343, "c": 7.873}, "sites": [["V", "4c", 0, 0.03, 0.25], ["V", "8f", 0, 0.3922, 0.0488], ["Sn", "4c", 0, 0.7388, 0.25], ["N", "4a", 0, 0, 0]], "relaxed_in": "r²SCAN", "starting_structure": "a calculated one from the Open Quantum Materials Database"}, "values": {"filled_shells": {"V 3d": {"electrons_per_atom": 3.8, "centre_eV": -2.1, "lower_mark_eV": -5.9, "upper_mark_eV": -0.4}, "Sn 5s": {"electrons_per_atom": 1.4, "centre_eV": -8.4, "lower_mark_eV": -10.1, "upper_mark_eV": -4.6}, "Sn 5p": {"electrons_per_atom": 3.1, "centre_eV": -3.44, "lower_mark_eV": -6.6, "upper_mark_eV": -1.5}, "N 2p": {"electrons_per_atom": 4.1, "centre_eV": -6.27, "lower_mark_eV": -7.2, "upper_mark_eV": -4.7}}, "states_at_the_fermi_level_per_eV_per_atom": 0.48, "mean_states_per_eV_per_atom_in_ranges_from_the_fermi_level": {"−1.5 to 0 eV": 0.7, "−0.3 to 0 eV": 0.58, "0 to 0.3 eV": 0.77, "0 to 1.5 eV": 0.94}, "shares_at_the_fermi_level_percent": {"V 3d": 89, "Sn 5p": 4, "N 2p": 2, "Sn 5s": 1, "the rest": 4}, "states_at_the_fermi_level_per_eV_per_atom_of_its_element": {"V 3d": 0.71, "Sn 5s": 0.015, "Sn 5p": 0.1, "N 2p": 0.051}}, "ground_state": {"method": "r²SCAN", "program": "our DFT code", "energy_above_hull_meV_per_atom": 104, "magnetic_order": "antiferromagnetic"}, "notes_on_the_results": {"notes": ["Within 1.5 eV of the Fermi level the density of states, per eV and atom and averaged over about 0.1 eV, is highest (1.31) at +1.20 eV. Within 1.5 eV of the Fermi level it is lowest (0.48) at the Fermi level."]}, "run_times": {"this_property": ["Our DFT code, r²SCAN single point with density of states (20 atoms, 180 k-points, 1,134-point k-mesh for the density of states, spin-polarised): 65 s on 16 vCPUs (AMD EPYC)."]}}